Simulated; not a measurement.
{"formula": "Ca2MgRuO6", "space_group": "P2_1/c", "property": "electric field gradients and quadrupole couplings", "method": {"name": "r²SCAN", "program": "dft", "known_error": "In our tests on 74 crystals, none a known magnet or with a U, 83 quadrupole couplings lay typically 10% from the measured ones, but small ones can be far off, and in four salts with nearly degenerate d orbitals Fe's Mössbauer splittings were mostly 1.6 to 3 times too large."}, "notes": ["The gradients are for atoms at rest. Vzz is the tensor's principal value of largest size. A coupling is the size of eQVzz/h, for the isotope's tabulated quadrupole moment Q (Stone, IAEA, INDC(NDS)-0833, 2021). A site's number counts its element's sites in the structure's order.", "The gradients are those of the magnetic state, whose order, uneven filling of the orbitals or slight distortion can give a site a gradient or an asymmetry that the structure's symmetry forbids. Where it makes a site's atoms differ, the largest is given. An NQR line leaves out the hyperfine field of that order, which would split it.", "The remaining notes are on the crystal's structure and ground state.", "Without a U, r²SCAN can turn an insulating oxide or halide with moments into a metal.", "r²SCAN can give a metal moments that are too large, or that the real one lacks, and can choose the wrong order."], "caution": "Some of these results are doubtful; see the notes after them.", "structure": {"cell": {"a": 5.368, "b": 5.527, "c": 9.341, "beta": 125.1}, "sites": [["Ca", "4e", 0.2609, 0.0545, 0.7483], ["Mg", "2a", 0, 0, 0], ["Ru", "2d", 0.5, 0, 0.5], ["O", "4e", 0.1716, 0.0244, 0.2586], ["O", "4e", 0.2563, 0.6962, 0.0446], ["O", "4e", 0.3559, 0.2148, 0.0472]], "relaxed_in": "r²SCAN", "starting_structure": "a calculated one from the Alexandria database"}, "values": {"sites": {"Ca": {"Vzz_1e21_V_per_m2": -2.03, "asymmetry": 0.21, "isotope": "43Ca", "quadrupole_coupling_size_MHz": 2.0, "highest_NQR_line_MHz": 0.428}, "Mg": {"Vzz_1e21_V_per_m2": -0.32, "asymmetry": 0.8, "Vzz_axis": "towards a neighbouring O", "isotope": "25Mg", "quadrupole_coupling_size_MHz": 1.56, "highest_NQR_line_MHz": 0.425}, "Ru": {"Vzz_1e21_V_per_m2": -4.36, "asymmetry": 0.59, "isotope": "101Ru", "quadrupole_coupling_size_MHz": 48.5, "highest_NQR_line_MHz": 13.7}, "O1": {"Vzz_1e21_V_per_m2": 4.88, "asymmetry": 0.4, "isotope": "17O", "quadrupole_coupling_size_MHz": 3.02, "highest_NQR_line_MHz": 0.881}, "O2": {"Vzz_1e21_V_per_m2": 5.08, "asymmetry": 0.48, "isotope": "17O", "quadrupole_coupling_size_MHz": 3.14, "highest_NQR_line_MHz": 0.905}, "O3": {"Vzz_1e21_V_per_m2": 4.86, "asymmetry": 0.88, "isotope": "17O", "quadrupole_coupling_size_MHz": 3.01, "highest_NQR_line_MHz": 0.811}}}, "ground_state": {"method": "r²SCAN", "program": "dft", "energy_above_hull_meV_per_atom": 0, "magnetic_order": "ferromagnetic"}, "notes_on_the_results": {"notes": ["At Ca, Ru, O1, O2 and O3, a coarser mesh of k-points may change the gradient by up to a quarter, or by 0.04 × 10²¹ V/m² where it is small.", "Where the asymmetry is near 1, Vzz's sign and axis say little.", "The remaining notes are on the crystal's structure and ground state.", "The ground state leaves out spin–orbit coupling, which is strong on Ru, and can change or remove the moments, and with them the order and any gap."]}, "run_times": {"this_property": ["r²SCAN single point with electric field gradients, 2 runs (20 atoms, spin-polarised): 52 s (392 k-points) and 1.8 min (840 k-points) on 16 vCPUs (AMD EPYC)."]}}